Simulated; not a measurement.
{"formula": "Lu2Si2O7", "space_group": "C2/m", "property": "point defect", "of": {"defect": "Zr on Lu's site"}, "method": {"name": "HSE06 supercell at one k-point, with the atoms relaxed from where r²SCAN left them after a search in PBEsol, and corrected for its size, with r²SCAN's changes of energy in a larger supercell of 132 atoms", "program": "VASP 6.6.1, with our DFT code for the band gap and the permittivities, and pydefect 0.10.1 for the correction", "known_error": "Twenty donors' levels were 0.13 eV from measured ones on average, but the eight deeper than 0.1 eV were 0.3 off and the worst 1.2; those tests had no larger supercell and no relaxation in the hybrid."}, "notes": ["Charges from +1 to −1 were calculated, in a supercell of 66 atoms whose images lie 9.5 Å apart. There, at one mean-value k-point, away from Γ, VASP relaxed 13 defect structures with PBEsol, and then, with r²SCAN, the best at each charge that the defect held. A relaxation stops, often at its first step in the second functional, once it is predicted to gain under 4 meV more in the first or 8 meV in the second, and that gain is counted. One that runs out of steps may have up to 50 meV left. The size correction (after Kumagai and Oba) uses a static permittivity of 7.8 to 9.3 by axis.", "Where Zr has a partly filled d or f shell, its levels are less sure, since its starting structures and spins are r²SCAN's, and a hybrid too can misplace such a shell.", "Only the nearest neighbours are listed, so longer bonds may be left out.", "The remaining notes are on the crystal's structure and ground state.", "The gap in r²SCAN is typically 20 to 30% too narrow, by our tests."], "caution": "Some of these results are doubtful; see the notes after them.", "values": {"host_band_gap_eV": 6.54, "stable_charges": [1, 0], "transition_levels": [{"charges": "+1/0", "above_valence_band_eV": 5.28, "below_conduction_band_eV": 1.25}], "capture_of_a_carrier": {"charge_before": 0, "captures": "hole", "zero_phonon_line_eV": 5.28, "relaxation_energy_eV": 1.09, "mean_phonon_energy_meV": 82, "huang_rhys_factor": 13.3, "classical_barrier_to_nonradiative_capture_eV": 4.03, "emission_peak_if_radiative_eV": 4.19, "emission_width_at_300_K_eV": 0.73}}, "structure": {"cell": {"a": 6.758, "b": 8.831, "c": 4.727, "beta": 102.09}, "sites": [["Lu", "4g", 0, 0.3076, 0], ["Si", "4i", 0.22, 0, 0.4113], ["O", "2c", 0, 0, 0.5], ["O", "4i", 0.3846, 0, 0.7153], ["O", "8j", 0.2362, 0.1515, 0.2197]], "relaxed_in": "r²SCAN", "starting_structure": "a measured one from the Crystallography Open Database"}, "ground_state": {"method": "r²SCAN", "program": "our DFT code", "energy_above_hull_meV_per_atom": 0, "magnetic_order": "none"}, "notes_on_the_results": {"notes": ["VASP then relaxed the perfect cell and three of the defect's structures in HSE06, on the same lattice. The perfect cell's atoms moved by up to 0.01 Å, which gained 0.01 eV, and the defect's structures were given the same moves beforehand. The valence-band top is the perfect cell's highest level, moved by r²SCAN's step from its k-point to the true top, and the gap of 6.5 eV is HSE06's by our DFT code.", "With r²SCAN, VASP also relaxed the states that are stable or nearly so in a larger supercell, of 132 atoms whose images lie 12.6 Å apart, and corrected them likewise. That changed their energies by +0.03 eV at +1, 0.00 eV at 0 and −0.04 eV at −1. HSE06 wasn't run in that cell, and its energies at those charges are given the same changes.", "As the Fermi level rises through the gap, the defect's charge goes from +1 to 0. (+1/0) lies 5.28 eV above the valence-band top and 1.25 eV below the conduction-band bottom. No negative state was found to be stable in the gap (though the crossing (0/−1) lies only 0.25 eV inside the conduction band).", "Counting from the valence-band top, the study from r²SCAN's energies, in the same gap, has (+1/0) at 5.25 eV.", "At a charge of +1, it has 6 O at 2.09 to 2.15 Å, where Lu had 6 O at 2.20 to 2.28 Å. At a charge of 0, with one unpaired electron and 94% of the atoms' spin on one Zr, it has 6 O at 2.16 to 2.24 Å, where Lu had 6 O at 2.20 to 2.28 Å.", "The defect's own relaxation in HSE06 gained 0.02 eV at +1, 0.02 eV at 0 and 0.02 eV at −1.", "At a charge of 0 the defect can capture a hole from the valence-band top, which frees 5.28 eV. The atoms then move, by 1.7 amu^½ Å in mass-weighted distance, and give 1.09 eV to phonons, so the emission peaks at 4.19 eV. Of that relaxation, 0.44 eV is the correction for the cell's size, mostly for the ions' polarisation beyond it. The motion and its forces are only those within the cell. By the forces that set off that motion, the phonons' mean energy is 82 meV, and so the Huang–Rhys factor is 13. That makes the band 0.70 eV wide at half its height in the cold, and 0.73 eV at 300 K. The two states' parabolas cross 4.0 eV up, which is the classical barrier to capture without light. Any error in HSE06's gap passes into these energies. Stiff modes rule the phonons' mean energy, so the Huang–Rhys factor is a lower bound. In our one test, HSE06 put the emission of C in GaN 0.6 eV too low.", "HSE06 often makes so wide a gap too narrow, by a few tenths of an eV or, in the widest, by over 2 eV, so levels may lie further from one edge or both than is given, and one just inside the true gap may be missed."]}, "run_times": {"this_property": ["Our DFT code, r²SCAN single point (11 atoms, 75 k-points): 6 s on 4 vCPUs (Intel Xeon 6975P-C).", "Our DFT code, HSE06 single point with band energies (11 atoms, 36 k-points, bands at 4 k-points): 41 s on 16 vCPUs (AMD EPYC).", "Our DFT code, r²SCAN single point with band energies (11 atoms, 144 k-points, bands at 4 k-points): 12 s on 4 vCPUs (AMD EPYC).", "Our DFT code, r²SCAN DFPT Γ-point phonons, permittivity and Born charges with their ground state (11 atoms, 75 k-points, further k-points of its own for the field's response): 27 s on 16 vCPUs (AMD EPYC).", "pydefect, finite-size charge corrections, 18 runs: 2 to 3 s each on 4 vCPUs, summing to 44 s.", "Its runs, timed or not, include those on the perfect crystal, and the semilocal search for the defect's structures."]}}